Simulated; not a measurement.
{"formula": "NiF2", "space_group": "P4_2/mnm", "property": "effective masses", "method": {"name": "r²SCAN+U without spin–orbit coupling or phonons, as the bare bands' conductivity masses, averaged over each edge's carriers at 300 K", "program": "The DFT code and BoltzTraP2 26.3.1", "known_error": "We have no test on magnets, whose masses depend strongly on the functional and the U."}, "notes": ["A carrier's mass is the harmonic mean over directions.", "The distance to the next band is the least at one k-point, among the states within 0.1 eV of the edge.", "The moments are held in their order, which a real crystal may have lost at 300 K. Another order, even of nearly the same energy, can halve or double a heavy mass.", "These masses can depend strongly on the U, and with the same U two codes differed by a quarter in one of our tests. Real carriers in such a crystal may hop as small polarons, which are left out.", "The remaining notes are on the crystal's structure and ground state.", "In our tests on five chlorides and bromides, the gap in r²SCAN with a U was up to 1.5 eV too narrow. We have tested no fluoride, whose gap may be several eV too narrow.", "r²SCAN+U can choose the wrong magnetic order, or give one to a crystal that really has none."], "values": {"electron_mass_mₑ": 2.5, "electron_masses_by_direction_mₑ": {"in the ab plane": 2.4, "along c": 2.8}, "electron_density_of_states_mass_mₑ": 2.4, "effective_density_of_conduction_states_at_300_K_per_cm3": 9.3e+19, "conduction_bottom_at": "M", "distance_to_the_next_conduction_band_of_its_spin_eV": 0.4, "hole_mass_mₑ": 2.4, "hole_masses_by_direction_mₑ": {"in the ab plane": 3.0, "along c": 1.8}, "hole_density_of_states_mass_mₑ": 7.3, "effective_density_of_valence_states_at_300_K_per_cm3": 4.9e+20, "valence_top_at": "Γ", "distance_to_the_next_valence_band_of_its_spin_eV": 0.07}, "structure": {"cell": {"a": 4.66, "c": 3.084}, "sites": [["Ni", "2a", 0, 0, 0], ["F", "4f", 0.3035, 0.3035, 0]], "relaxed_in": "r²SCAN+U (U = 2.4 eV on Ni)", "starting_structure": "a measured one from the Crystallography Open Database"}, "ground_state": {"method": "r²SCAN+U", "program": "dft", "energy_above_hull_meV_per_atom": 0, "magnetic_order": "antiferromagnetic"}, "notes_on_the_results": {"notes": ["The valence band comes within 0.02 eV of its top at M too."]}, "run_times": {"this_property": ["r²SCAN+U single point with band energies, 2 runs (6 atoms, 512 k-points, spin-polarised): 11 s (bands at 1 k-point) and 14 s (bands at 144 k-points) on 4 vCPUs (AMD EPYC).", "r²SCAN+U single point with band energies, 4 runs (6 atoms, 512 k-points, spin-polarised): from 7 s to 17 s (both of those: bands at 320 k-points) on 16 vCPUs, summing to 50 s.", "BoltzTraP2, band interpolation and Boltzmann transport (6 atoms, 10 bands, 645 irreducible k-points): 13 s on 4 vCPUs (AMD EPYC).", "Together these used 16 vCPU-minutes."]}}